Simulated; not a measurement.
{"formula": "Ag2BeSnS4", "space_group": "I-4", "property": "surface energy and band edges", "of": {"face": "(1 0 1)", "terminations": ["S, with Be at 0.47 Å beneath it as cut", "Ag, with S at 0.45 Å beneath it as cut"]}, "method": {"name": "r²SCAN on a slab", "program": "dft"}, "notes": ["The cut breaks 8.9 Ag–S (2.55 to 2.57 Å) and 3.0 Be–S (2.12 Å) bonds per nm², for the two new faces together.", "The slab's two sides differ, so its energy and stress are their means, and any pair of numbers is in the order of the terminations.", "The slab is bare and stoichiometric. A learned potential (PET-OMat) chose its cut.", "The values leave out spin–orbit coupling.", "The remaining notes are on the crystal's structure and ground state.", "r²SCAN puts Cu's and Ag's filled d levels too high, so such a compound's gap is typically 0.6 to 1.1 eV too narrow, and can close."], "caution": "Some of these results are doubtful; see the notes after them.", "structure": {"cell": {"a": 5.734, "c": 10.32}, "sites": [["Ag", "2a", 0, 0, 0], ["Ag", "2c", 0, 0.5, 0.25], ["Be", "2b", 0, 0, 0.5], ["Sn", "2d", 0, 0.5, 0.75], ["S", "8g", 0.2079, 0.2273, 0.6133]], "relaxed_in": "r²SCAN", "starting_structure": "a calculated one from the Alexandria database", "slab": {"atoms": 32, "thickness_A": 20.0, "surface_cell": {"a": 5.73, "b": 6.56, "gamma": 115.9}}}, "values": {"mean_surface_energy_J_per_m2": null, "ionisation_energy_eV": null, "electron_affinity_eV": null}, "ground_state": {"method": "r²SCAN", "program": "dft", "energy_above_hull_meV_per_atom": 2, "magnetic_order": "none"}, "notes_on_the_results": {"notes": ["As cut, the slab has an electric field inside, from a polar cut or from charge that passes between its sides, and it wasn't relaxed. Another termination of this face needn't have one. Such a field tilts a slab's levels, and makes its energy depend on its thickness. So its figures are unreliable, and none is given as a value."], "on_the_method": {"known_error": "None applies, since it gives no value."}}, "run_times": {"this_property": ["The learned potential PET-OMat, first guess at the structure, which DFT may not use (8 atoms): 12 s on 4 vCPUs (AMD EPYC).", "The learned potential PET-OMat, screening and relaxations of candidate slabs, 6 runs (at most 128 atoms): from 66 s (1 face) to 9.2 min (14 faces) on 16 vCPUs, summing to 17 min.", "r²SCAN single point, 35 runs: from 15 s (32 atoms, 6 k-points, cell with vacuum) to 16 min (96 atoms, 35 k-points, cell with vacuum) on 16 vCPUs, summing to 80 min.", "r²SCAN single point, 12 runs: from 11 s (8 atoms, 96 k-points) to 52 s (32 atoms, 8 k-points, cell with vacuum) on 4 vCPUs (Intel Xeon), summing to 5.1 min.", "r²SCAN relaxation in a fixed cell, 6 runs (cell with vacuum): from 22 s (48 atoms, 6 k-points, 6 steps) to 75 s (48 atoms, 12 k-points, 7 steps) on 16 vCPUs, summing to 4.6 min.", "r²SCAN single point with band energies, 3 runs (48 atoms, cell with vacuum): from 89 s to 2.1 min (both of those: 15 k-points, bands at 22 k-points) on 16 vCPUs (Intel Xeon), summing to 5.2 min.", "r²SCAN single point with band energies, 2 runs (8 atoms, bands at 1 k-point): 9 s (5×5×5 k-mesh) and 10 s (4×4×4 k-mesh) on 4 vCPUs (Intel Xeon).", "HSE06 single point with band energies (8 atoms, 5×5×5 k-mesh, bands at 3 k-points): 51 s on 16 vCPUs (Intel Xeon).", "HSE06 single point, 3 runs (32 atoms, 6 k-points, cell with vacuum): 2.5 to 3.1 min each on 16 vCPUs (Intel Xeon), summing to 8.2 min.", "Together these used 31 vCPU-hours.", "These runs were for 11 cuts of its faces together."]}}